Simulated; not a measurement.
{"formula": "ThNI", "space_group": "P4/nmm", "property": "point defect", "of": {"defect": "Te on I's site"}, "method": {"name": "HSE06 supercell at one k-point, with the atoms held where r²SCAN+rVV10 left them after a search in PBEsol, and corrected for its size", "program": "VASP 6.6.1, with our DFT code for the band gap and the permittivities, and pydefect 0.10.1 for the correction", "known_error": "Only two deep acceptors' levels were checked, which were 0.06 and 0.13 eV deeper than measured; it binds localised holes less deeply than our study in r²SCAN, by up to 2 eV in the widest gaps."}, "notes": ["Charges from +3 to −1 were calculated, in a supercell of 48 atoms whose images lie 11.6 Å apart. There, at one k-point, VASP relaxed 15 defect structures with PBEsol, and then, with r²SCAN+rVV10, the best at each charge that the defect held. A relaxation stops, often at its first step in the second functional, once it is predicted to gain under 4 meV more in the first or 8 meV in the second, and that gain is counted. One that runs out of steps may have up to 50 meV left. The size correction (after Kumagai and Oba) uses a static permittivity of 7 to 22 by axis.", "Only the nearest neighbours are listed, so longer bonds may be left out.", "The remaining notes are on the crystal's structure and ground state.", "The gap in r²SCAN+rVV10 is typically 20 to 30% too narrow, by our tests.", "With spin–orbit coupling a gap in r²SCAN+rVV10 is usually too narrow, so it needn't be nearer the real one than the gap without."], "caution": "Some of these results are doubtful; see the notes after them.", "structure": {"origin_choice": 2, "cell": {"a": 4.108, "c": 9.267}, "sites": [["Th", "2c", 0.25, 0.25, 0.1227], ["N", "2a", 0.75, 0.25, 0], ["I", "2c", 0.25, 0.25, 0.6643]], "relaxed_in": "r²SCAN+rVV10", "starting_structure": "a calculated one from the Materials Project"}, "values": {"host_band_gap_eV": 3.71, "stable_charges": [3, 0, -1], "transition_levels": [{"charges": "+3/0", "above_valence_band_eV": 0.72, "below_conduction_band_eV": 3.0}, {"charges": "0/-1", "above_valence_band_eV": 1.01, "below_conduction_band_eV": 2.7}]}, "ground_state": {"method": "r²SCAN+rVV10", "program": "our DFT code", "energy_above_hull_meV_per_atom": 0, "magnetic_order": "none"}, "notes_on_the_results": {"notes": ["VASP then ran HSE06 on six of the defect's structures and on the perfect cell, with the atoms held. Those are the states that were stable in r²SCAN or might become so, and the hybrid hasn't tested any other charge. The valence-band top is the perfect cell's highest level, moved by r²SCAN's step from its k-point to the true top, and the gap of 3.7 eV is HSE06's by our DFT code. These values leave out spin–orbit coupling, which narrows the ground state's gap by 0.24 eV.", "As the Fermi level rises through the gap, the defect's charge goes from +3 to 0, then −1. (+3/0) lies 0.72 eV above the valence-band top and 3.00 eV below the conduction-band bottom. It takes more than one electron at once (negative U), and there the charge +2 lies 0.54 eV higher and +1 lies 0.54 eV higher. (0/−1) lies 1.01 eV above the valence-band top and 2.70 eV below the conduction-band bottom.", "Counting from the valence-band top, the study from r²SCAN+rVV10's energies, in the same gap, has (+3/0) unsettled at 0.56 eV; (0/−1) at 1.09 eV.", "At a charge of −1, it has 5 Th at 3.36 to 4.11 Å, 4 N at 3.63 Å and 8 I at 4.14 to 4.34 Å, where I had 5 Th at 3.51 to 4.25 Å, 4 N at 3.73 Å and 8 I at 4.11 to 4.21 Å. At a charge of 0, with one unpaired electron and 67% of the atoms' spin on one Te, it has 5 Th at 3.42 to 4.07 Å, 4 N at 3.58 Å and 8 I at 4.14 to 4.30 Å, where I had 5 Th at 3.51 to 4.25 Å, 4 N at 3.73 Å and 8 I at 4.11 to 4.21 Å. At a charge of +3, it has 4 N at 2.29 to 3.59 Å, 5 Th at 3.34 to 4.13 Å and 5 I at 4.05 to 4.37 Å, where I had 5 Th at 3.51 to 4.25 Å, 4 N at 3.73 Å and 8 I at 4.11 to 4.21 Å, and lies 0.4 Å off the site, and one N atom has moved 1.6 Å towards the defect's site.", "The study in r²SCAN traps a hole 1.09 eV from the valence-band top, at a charge of 0. Methods can differ by half an eV or more on such a carrier, even on one structure.", "Much of the conduction-band bottom lies on Th, whose 5f levels r²SCAN+rVV10 misplaces, so the defect's levels are less sure than usual.", "HSE06 often makes so wide a gap too narrow, by a few tenths of an eV or, in the widest, by over 2 eV, so levels may lie further from one edge or both than is given, and one just inside the true gap may be missed."]}, "run_times": {"this_property": ["Our DFT code, r²SCAN single point, 2 runs (6 atoms): 3 s (64 k-points) and 8 s (256 k-points) on 4 vCPUs (Intel Xeon).", "Our DFT code, r²SCAN single point with band energies, 3 runs (6 atoms): from 4 s (64 k-points, bands at 10 k-points) to 9 s (64 k-points, bands at 55 k-points) on 4 vCPUs (Intel Xeon), summing to 18 s.", "Our DFT code, HSE06 single point with band energies (6 atoms, 36 k-points, bands at 2 k-points): 18 s on 16 vCPUs (Intel Xeon).", "Our DFT code, r²SCAN DFPT Γ-point phonons, permittivity and Born charges with their ground state (6 atoms, 64 k-points, 64-point k-mesh for the field's response in a reduced basis): 2.0 min on 4 vCPUs (Intel Xeon).", "pydefect, finite-size charge corrections, 27 runs: 1 to 3 s each on 4 vCPUs, summing to 66 s.", "Its runs, timed or not, include those on the perfect crystal, and the semilocal search for the defect's structures."]}}